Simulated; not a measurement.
{"formula": "ScRe2O6", "space_group": "P2_1/c", "property": "relaxed structure and formation energy", "method": {"name": "r²SCAN", "program": "our DFT code", "known_error": "On oxides and halides in our tests, it missed measured formation enthalpies by 0.07 eV per atom and volumes by 1% on average. Its competing phases and elements may have used any of our builds. Put on one zero, their energies agreed within 0.13 meV per atom in nine of ten, but about one magnetic run in fifty ended in another state."}, "notes": ["A learned potential took the relaxation's first steps, and DFT finished it. No distortion of lower symmetry was looked for, except any that an order of spins or orbitals brings, so the crystal may be unstable against one.", "The values with spin–orbit coupling rest on a further run, with no atom moved. All the others leave it out. In our tests on six compounds, our DFT code and VASP differed by 0.01 eV per atom on average in the coupling's effect on the formation energy.", "The hull is built from a list of measured and predicted phases of these elements, in the same method. Most of those were relaxed by a learned potential and then loosely by DFT, which in a few left the potential's cell as it was.", "In our tests the cohesive energies of 22 transition metals missed by 0.4 eV per atom on average, and a compound carries its elements' errors in proportion.", "The states at the Fermi level are averaged over about 0.1 eV.", "A label such as O1 counts that element's sites, in the structure's order.", "The formation energy is relative to hcp Sc (ferromagnetic in r²SCAN, unlike the real metal; the moments lower that metal by about 40 meV per Sc atom), hcp Re and O₂ molecules.", "Our list of phases has no other structure of this formula, so none was compared."], "values": {"formation_energy_eV_per_atom": -2.282, "energy_above_hull_meV_per_atom": 4, "cohesive_energy_eV_per_atom": 6.3, "band_gap_eV": 0.0, "states_at_fermi_level_per_eV_per_atom": 0.33, "unenhanced_sommerfeld_coefficient_mJ_per_K2_per_mol_of_atoms": 0.78, "density_g_per_cm3": 8.51, "volume_Å3_per_atom": 11.13, "magnetic_order": "none", "formation_energy_with_spin_orbit_eV_per_atom": -2.271, "band_gap_with_spin_orbit_eV": 0.0, "states_at_fermi_level_with_spin_orbit_per_eV_per_atom": 0.34, "dimensions_of_bonding": 3, "is_polar": false, "nearest_neighbours_Å": {"Re–O": 1.94, "Sc–O": 2.1}, "neighbours": {"Sc": "6 O (4 at 2.10 and 2 at 2.16 Å) [ScO₆ octahedron, angles 76 to 104°]", "Re": "6 O at 1.94 to 2.00 Å and 1 Re at 2.48 Å [ReO₆ octahedron, angles 82 to 103°]", "O1": "1 Re at 1.94 Å and 2 Sc at 2.10 Å", "O2": "2 Re at 1.96 and 1.98 Å and 1 Sc at 2.16 Å", "O3": "3 Re (1 at 1.94, 1 at 1.99 and 1 at 2.00 Å)"}, "shortest_distances_of_other_pairs_Å": {"Sc–Re": 3.12, "Sc–Sc": 3.7}, "lowest_mixture_of_other_formulas": [{"formula": "ReO2", "space_group": "Pbcn", "share_of_atoms": 0.5, "formation_energy_eV_per_atom": -1.644, "structure_is_from": "the Materials Project"}, {"formula": "Sc2O3", "space_group": "Ia-3", "share_of_atoms": 0.278, "formation_energy_eV_per_atom": -3.857, "structure_is_from": "the Materials Project"}, {"formula": "ReO3", "space_group": "Pm-3m", "share_of_atoms": 0.222, "formation_energy_eV_per_atom": -1.765, "structure_is_from": "the Materials Project"}], "energy_above_that_mixture_meV_per_atom": 4}, "structure": {"cell": {"a": 7.485, "b": 4.815, "c": 5.613, "beta": 97.89}, "sites": [["Sc", "2a", 0, 0, 0], ["Re", "4e", 0.3509, 0.0093, 0.3722], ["O", "4e", 0.1185, 0.6753, 0.8261], ["O", "4e", 0.2536, 0.2175, 0.0793], ["O", "4e", 0.4299, 0.7328, 0.1579]], "relaxed_in": "r²SCAN", "before_relaxation": {"source": "a calculated one from the Materials Project", "space_group": "P2_1/c", "cell": {"a": 7.514, "b": 4.834, "c": 5.638, "beta": 97.86}, "sites": [["Sc", "2a", 0, 0, 0], ["Re", "4e", 0.3503, 0.0091, 0.3718], ["O", "4e", 0.1175, 0.6756, 0.8259], ["O", "4e", 0.253, 0.2166, 0.078], ["O", "4e", 0.4298, 0.732, 0.1585]]}}, "notes_on_the_results": {"notes": ["Through its 6 O, Sc shares edges with 2 Re, and corners with 4 Sc (Sc–O–Sc 123°) and 4 Re. Through its 6 O, Re shares edges with 1 Sc and 1 Re, and corners with 2 Sc and 6 Re (Re–O–Re 135 to 144°).", "The relaxed crystal is itself among the listed phases, one from the Materials Project, and the Materials Project or the COD lists a sample in its space group.", "No lower state came from starting with parallel or opposed spins. The relaxation ended with a net 0.27 μB in its cell of 18 atoms, which counts as only a trace, so the final run had no spin."]}, "run_times": {"relaxation_and_ground_state": ["Our DFT code, r²SCAN single point, 4 runs (18 atoms): from 11 s (90 k-points, light settings) to 18 s (48 k-points, spin-polarised) on 4 vCPUs (AMD EPYC), summing to 53 s.", "Our DFT code, r²SCAN single point, 9 runs: from 8 s (18 atoms, 90 k-points, spin-polarised, light settings) to 28 s (36 atoms, 45 k-points, spin-polarised, light settings) on 16 vCPUs (AMD EPYC), summing to 2.4 min.", "Our DFT code, r²SCAN relaxation, 2 runs (18 atoms, 200 k-points, spin-polarised, 6 steps): 34 to 42 s each on 16 vCPUs (AMD EPYC).", "Our DFT code, r²SCAN single point with band energies (18 atoms, 210 k-points, bands at 326 k-points): 19 s on 16 vCPUs (AMD EPYC).", "Our DFT code, r²SCAN single point with density of states (18 atoms, 90 k-points, 720-point k-mesh for the density of states): 9 s on 16 vCPUs (AMD EPYC).", "Our DFT code, r²SCAN+SOC single point with density of states (18 atoms, 90 k-points, 720-point k-mesh for the density of states): 43 s on 16 vCPUs (AMD EPYC).", "Together these used 82 vCPU-minutes."]}}